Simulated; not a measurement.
{"formula": "Sc3Hf3FeTe2", "space_group": "Amm2", "property": "magnetic ground state among collinear orders", "method": {"name": "r²SCAN", "program": "dft", "known_error": "On metals of V to Ni other than oxides and halides in our tests, it told rightly whether a magnet has a net moment or is an antiferromagnet in 82 of 96, made strong magnets' net moments 14% too large on average, and gave moments to 13 of 22 that have no magnetic order. Its competing phases and elements may have used any of our builds. Put on one zero, their energies agreed within 0.13 meV per atom in nine of ten, but about one magnetic run in fifty ended in another state."}, "notes": ["The moments are spins alone, and a site's is that within a sphere whose radius is about 0.4 of its atom's shortest bond.", "A label such as Sc2 counts that element's sites, in the structure's order.", "The values with spin–orbit coupling rest on a further run, with no atom moved and the spins started along c. All the others leave it out.", "Moments that are too large can reverse the polarisation's sign, as they do in iron.", "In our tests r²SCAN made most magnetic metals' net moments too large, a few by over half. A weak moment can be several times too large, and even a large one may not be real."], "caution": "Some of these results are doubtful; see the notes after them.", "values": {"magnetic_order": "ferromagnetic", "kind_of_order_is_decided_in_this_method": false, "net_moment_μB_per_formula_unit": 1.32, "magnetisation_T": 0.081, "site_moments_μB": {"Sc2": 0.03, "Hf2": -0.06, "Hf1": -0.06, "Fe": 1.55}, "spin_polarisation_at_fermi_level_percent": -6, "with_spin_orbit": {"sizes_of_spin_moments_μB": {"Fe": 1.54}, "net_spin_moment_μB_per_formula_unit": 1.34}, "without_it_on_the_same_k_points": {"sizes_of_spin_moments_μB": {"Fe": 1.55}, "net_spin_moment_μB_per_formula_unit": 1.37}, "list_of_orders_from_another_structure_or_filling": [{"order": "parallel spins", "energy_meV_per_magnetic_atom": 0}, {"order": "spins opposed in none of the Fe–Fe pairs at 3.72 Å and 2/3 at 7.71 Å", "energy_meV_per_magnetic_atom": 3.4}, {"order": "spins opposed in half of the Fe–Fe pairs at 3.72 Å and none at 7.71 Å", "energy_meV_per_magnetic_atom": 3.9}, {"order": "spins opposed in half of the Fe–Fe pairs at 3.72 Å and 2/3 at 7.71 Å", "energy_meV_per_magnetic_atom": 17.3}, {"order": "spins opposed in all of the Fe–Fe pairs at 3.72 Å and none at 7.71 Å", "energy_meV_per_magnetic_atom": 54}]}, "structure": {"cell": {"a": 3.684, "b": 13.522, "c": 7.676}, "sites": [["Sc", "2a", 0, 0, 0], ["Sc", "4d", 0, 0.1979, 0.4075], ["Hf", "2b", 0.5, 0, 0.3723], ["Hf", "4e", 0.5, 0.1183, 0.7189], ["Fe", "2a", 0, 0, 0.6197], ["Te", "4e", 0.5, 0.1663, 0.1046]], "relaxed_in": "r²SCAN", "starting_structure": "a calculated one from the Open Quantum Materials Database"}, "ground_state": {"method": "r²SCAN", "program": "dft", "energy_above_hull_meV_per_atom": 69}, "notes_on_the_results": {"notes": ["By their coarse meshes of k-points, the list's energies can be several meV off.", "The runs in the list of orders had another structure, spin state or filling of the orbitals than the ground state, so their energies don't measure the coupling of its spins.", "The polarisation is averaged over about 0.1 eV, and is negative since it favours the minority spin.", "The crystal's relaxation began in space group P-62m with 9 atoms in the primitive cell, and didn't keep that symmetry.", "The magnetic order is undecided, since the lowest states are too close to rank with confidence. One of them has opposed spins and no net moment, and the values are for another.", "This is the lowest state found from 11 collinear starts. The list's distances and energies, per Fe, are from rougher runs with fewer k-points, on the structure to which parallel spins first relaxed. With the two compared states relaxed and with the full k-points, the best other state lies 3.4 meV per Fe higher. The list leaves out further states, from +59 up.", "Parallel spins gain 20 meV per Fe by a distortion that changes the crystal's symmetry, to which an opposed order led, and the comparison allows for that."]}}